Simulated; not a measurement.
{"material": "amorphous Sc₀.₈Si₀.₂O₀.₉₇N₀.₄₂ on GaN", "family": "amorphous insulators on GaN and silicon carbide", "design": {"channel": "GaN", "host": "Sc", "guest": "Si", "share": 0.2, "nitrogen": 0.3}, "what": "one periodic stack of amorphous Sc₀.₈Si₀.₂O₀.₉₇N₀.₄₂ and GaN(0001), with two interfaces", "formula": "Ga120Sc40H18N144O53Si10", "method": "Quenched from the melt with the learned potential PET-MAD, and partly relaxed in r²SCAN with the channel's inner planes held. The barriers use this stack's line-up, HSE06 edges for the channel, and dielectric-dependent PBE0 edges for the vibrating glass. The channel is two mirrored halves, whose backs are capped with hydrogen and face each other across a gap.", "check_against_measurements": {"summary": "Barriers for holes were compared with 18 photoemission values from three groups, mostly of simple oxides on GaN. A change of insulator within one group's values was 0.63 eV off, against 1.03 eV for predicting no change, but among the metal oxides alone it was hardly better than predicting no change. Barriers for electrons failed the same check (1.6 eV off, no better than no change), and oxynitrides, the interface's own dipole and the other properties are unchecked.", "properties": {"barrier for holes": {"bar": "missed, with an error in a change of 0.63 eV, where 0.5 was allowed and predicting no change gives 1.03", "least_change_taken_as_resolved": "0.65 eV"}}, "failed": {"barrier for electrons": "an error in a change of 1.63 eV, against a bar of 0.50 and 1.60 for predicting no change"}}, "known_limit": "Against 12 measured cases on GaN and SiC, ten of this method's conduction edges were within about 0.8 eV, as often high as low. MgO's was about 3 eV too low, and that of an oxide of Al and Ti 1.5 eV too high. So a change in the barrier for electrons between insulators was no better than predicting none.", "caveats": ["By our own rule, a cell is partly crystallised if its cations' strongest Bragg peak is over half a perfect crystal's. Glassy ones have 0.15 to 0.4 of it, and some lie between.", "The hybrid's gaps of these glasses can miss those of real films by about 2 eV either way. Silica's is 9.9 eV against a measured 8.9 (Afanas'ev and Stesmans, 2000), and MgO's barriers on GaN are 2.3 eV for holes and 0.1 for electrons, against a measured 1.2 and 2.8 (Supardan and colleagues, 2019)."], "quench_ps": 13.8, "partly_crystallised": false, "strongest_bragg_peak_of_the_cations": 0.231, "barriers_ev": {"electrons": 0.958, "holes": 0.61}, "r2scan_gap_at_one_k_point_ev": 2.131, "largest_force_left_ev_angstrom": 0.039, "structure_from_learned_potential": {"lattice_angstrom": [[9.567, 5.524, 0.0], [-9.567, 5.524, 0.0], [0.0, 0.0, 46.414]], "sites_fractional": [["Ga", 0.9981, 0.5028, 0.6042], ["Ga", 0.1674, 0.8374, 0.6031], ["Ga", 0.0013, 0.0057, 0.6041], ["Ga", 0.1662, 0.3381, 0.6058], ["Ga", 0.3332, 0.6721, 0.6034], ["Ga", 0.3332, 0.1713, 0.605], ["Ga", 0.4996, 0.5041, 0.6043], ["Ga", 0.6659, 0.8372, 0.6034], ["Ga", 0.4985, 0.0046, 0.6053], ["Ga", 0.6664, 0.3383, 0.606], ["Ga", 0.8325, 0.6695, 0.605], ["Ga", 0.8326, 0.174, 0.6049], ["N", 0.1654, 0.6693, 0.5904], ["N", 0.3318, 0.005, 0.5904], ["N", 0.1667, 0.1714, 0.5908], ["N", 0.3338, 0.5052, 0.591], ["N", 0.5001, 0.8376, 0.5904], ["N", 0.4992, 0.3377, 0.5909], ["N", 0.6672, 0.6695, 0.5908], ["N", 0.834, 0.0047, 0.5908], ["N", 0.6639, 0.1704, 0.5906], ["N", 0.8325, 0.5047, 0.5907], ["N", 0.999, 0.8362, 0.5915], ["N", 0.0009, 0.338, 0.5902], ["Ga", 0.1662, 0.6664, 0.5483], ["Ga", 0.3338, 0.0013, 0.5485], ["Ga", 0.1671, 0.1676, 0.5488], ["Ga", 0.3332, 0.5003, 0.5487], ["Ga", 0.5001, 0.8343, 0.5484], ["Ga", 0.5002, 0.3336, 0.5489], ["Ga", 0.6668, 0.6666, 0.5486], ["Ga", 0.8337, 0.0011, 0.5486], ["Ga", 0.6663, 0.1671, 0.5489], ["Ga", 0.8329, 0.5001, 0.5488], ["Ga", 0.9996, 0.8335, 0.5487], ["Ga", 0.0002, 0.3337, 0.5487], ["N", 0.0, 0.5, 0.5348], ["N", 0.1667, 0.8333, 0.5348], ["N", 0.0, 0.0, 0.5348], ["N", 0.1667, 0.3333, 0.5348], ["N", 0.3333, 0.6667, 0.5348], ["N", 0.3333, 0.1667, 0.5348], ["N", 0.5, 0.5, 0.5348], ["N", 0.6667, 0.8333, 0.5348], ["N", 0.5, 0.0, 0.5348], ["N", 0.6667, 0.3333, 0.5348], ["N", 0.8333, 0.6667, 0.5348], ["N", 0.8333, 0.1667, 0.5348], ["Ga", 0.0, 0.5, 0.4926], ["Ga", 0.1667, 0.8333, 0.4926], ["Ga", 0.0, 0.0, 0.4926], ["Ga", 0.1667, 0.3333, 0.4926], ["Ga", 0.3333, 0.6667, 0.4926], ["Ga", 0.3333, 0.1667, 0.4926], ["Ga", 0.5, 0.5, 0.4926], ["Ga", 0.6667, 0.8333, 0.4926], ["Ga", 0.5, 0.0, 0.4926], ["Ga", 0.6667, 0.3333, 0.4926], ["Ga", 0.8333, 0.6667, 0.4926], ["Ga", 0.8333, 0.1667, 0.4926], ["N", 0.1667, 0.6667, 0.4788], ["N", 0.3333, 1.0, 0.4788], ["N", 0.1667, 0.1667, 0.4788], ["N", 0.3333, 0.5, 0.4788], ["N", 0.5, 0.8333, 0.4788], ["N", 0.5, 0.3333, 0.4788], ["N", 0.6667, 0.6667, 0.4788], ["N", 0.8333, 1.0, 0.4788], ["N", 0.6667, 0.1667, 0.4788], ["N", 0.8333, 0.5, 0.4788], ["N", 0.0, 0.8333, 0.4788], ["N", 1.0, 0.3333, 0.4788], ["Ga", 0.1667, 0.6667, 0.4366], ["Ga", 0.3333, 1.0, 0.4366], ["Ga", 0.1667, 0.1667, 0.4366], ["Ga", 0.3333, 0.5, 0.4366], ["Ga", 0.5, 0.8333, 0.4366], ["Ga", 0.5, 0.3333, 0.4366], ["Ga", 0.6667, 0.6667, 0.4366], ["Ga", 0.8333, 1.0, 0.4366], ["Ga", 0.6667, 0.1667, 0.4366], ["Ga", 0.8333, 0.5, 0.4366], ["Ga", 0.0, 0.8333, 0.4366], ["Ga", 1.0, 0.3333, 0.4366], ["N", 0.0, 0.5, 0.4229], ["N", 0.1667, 0.8333, 0.4229], ["N", 0.0, 0.0, 0.4229], ["N", 0.1667, 0.3333, 0.4229], ["N", 0.3333, 0.6667, 0.4229], ["N", 0.3333, 0.1667, 0.4229], ["N", 0.5, 0.5, 0.4229], ["N", 0.6667, 0.8333, 0.4229], ["N", 0.5, 0.0, 0.4229], ["N", 0.6667, 0.3333, 0.4229], ["N", 0.8333, 0.6667, 0.4229], ["N", 0.8333, 0.1667, 0.4229], ["Ga", 0.0, 0.5, 0.3807], ["Ga", 0.1667, 0.8333, 0.3807], ["Ga", 0.0, 0.0, 0.3807], ["Ga", 0.1667, 0.3333, 0.3807], ["Ga", 0.3333, 0.6667, 0.3807], ["Ga", 0.3333, 0.1667, 0.3807], ["Ga", 0.5, 0.5, 0.3807], ["Ga", 0.6667, 0.8333, 0.3807], ["Ga", 0.5, 0.0, 0.3807], ["Ga", 0.6667, 0.3333, 0.3807], ["Ga", 0.8333, 0.6667, 0.3807], ["Ga", 0.8333, 0.1667, 0.3807], ["N", 0.1667, 0.6667, 0.3669], ["N", 0.3333, 1.0, 0.3669], ["N", 0.1667, 0.1667, 0.3669], ["N", 0.3333, 0.5, 0.3669], ["N", 0.5, 0.8333, 0.3669], ["N", 0.5, 0.3333, 0.3669], ["N", 0.6667, 0.6667, 0.3669], ["N", 0.8333, 1.0, 0.3669], ["N", 0.6667, 0.1667, 0.3669], ["N", 0.8333, 0.5, 0.3669], ["N", 0.0, 0.8333, 0.3669], ["N", 1.0, 0.3333, 0.3669], ["H", 0.3333, 1.0, 0.3449], ["H", 0.1667, 0.1667, 0.3449], ["H", 0.3333, 0.5, 0.3449], ["H", 0.5, 0.8333, 0.3449], ["H", 0.6667, 0.6667, 0.3449], ["H", 0.6667, 0.1667, 0.3449], ["H", 0.8333, 0.5, 0.3449], ["H", 0.0, 0.8333, 0.3449], ["H", 1.0, 0.3333, 0.3449], ["Ga", 0.9992, 0.4993, 0.0024], ["Ga", 0.168, 0.8335, 0.0022], ["Ga", 0.9971, 0.9969, 0.0014], ["Ga", 0.1698, 0.333, 0.9959], ["Ga", 0.3299, 0.6631, 0.0003], ["Ga", 0.3418, 0.171, 0.9994], ["Ga", 0.5083, 0.4993, 0.9983], ["Ga", 0.6607, 0.8282, 0.0007], ["Ga", 0.5041, 0.9996, 0.0021], ["Ga", 0.6692, 0.3296, 0.9949], ["Ga", 0.8315, 0.6643, 0.0075], ["Ga", 0.837, 0.1654, 0.9968], ["N", 0.1656, 0.6643, 0.0157], ["N", 0.336, 0.0024, 0.0145], ["N", 0.1689, 0.166, 0.0127], ["N", 0.3372, 0.4975, 0.0118], ["N", 0.4947, 0.8286, 0.0147], ["N", 0.5074, 0.3339, 0.0135], ["N", 0.6662, 0.6652, 0.0156], ["N", 0.8302, 0.9983, 0.0137], ["N", 0.6737, 0.1694, 0.0129], ["N", 0.8291, 0.495, 0.0137], ["N", 0.9991, 0.8317, 0.0151], ["N", 0.0026, 0.3322, 0.0125], ["Ga", 0.1672, 0.6664, 0.0568], ["Ga", 0.3342, 0.0013, 0.0562], ["Ga", 0.1681, 0.1677, 0.0551], ["Ga", 0.3336, 0.4989, 0.0547], ["Ga", 0.4988, 0.8324, 0.0563], ["Ga", 0.5017, 0.3336, 0.0552], ["Ga", 0.6646, 0.6662, 0.0572], ["Ga", 0.8326, 0.0005, 0.0556], ["Ga", 0.6688, 0.1683, 0.0551], ["Ga", 0.8317, 0.4968, 0.0565], ["Ga", 0.0012, 0.8346, 0.0573], ["Ga", 0.0006, 0.3319, 0.0551], ["N", 0.0, 0.5, 0.0697], ["N", 0.1667, 0.8333, 0.0697], ["N", 0.0, 0.0, 0.0697], ["N", 0.1667, 0.3333, 0.0697], ["N", 0.3333, 0.6667, 0.0697], ["N", 0.3333, 0.1667, 0.0697], ["N", 0.5, 0.5, 0.0697], ["N", 0.6667, 0.8333, 0.0697], ["N", 0.5, 0.0, 0.0697], ["N", 0.6667, 0.3333, 0.0697], ["N", 0.8333, 0.6667, 0.0697], ["N", 0.8333, 0.1667, 0.0697], ["Ga", 0.0, 0.5, 0.1119], ["Ga", 0.1667, 0.8333, 0.1119], ["Ga", 0.0, 0.0, 0.1119], ["Ga", 0.1667, 0.3333, 0.1119], ["Ga", 0.3333, 0.6667, 0.1119], ["Ga", 0.3333, 0.1667, 0.1119], ["Ga", 0.5, 0.5, 0.1119], ["Ga", 0.6667, 0.8333, 0.1119], ["Ga", 0.5, 0.0, 0.1119], ["Ga", 0.6667, 0.3333, 0.1119], ["Ga", 0.8333, 0.6667, 0.1119], ["Ga", 0.8333, 0.1667, 0.1119], ["N", 0.1667, 0.6667, 0.1257], ["N", 0.3333, 1.0, 0.1257], ["N", 0.1667, 0.1667, 0.1257], ["N", 0.3333, 0.5, 0.1257], ["N", 0.5, 0.8333, 0.1257], ["N", 0.5, 0.3333, 0.1257], ["N", 0.6667, 0.6667, 0.1257], ["N", 0.8333, 1.0, 0.1257], ["N", 0.6667, 0.1667, 0.1257], ["N", 0.8333, 0.5, 0.1257], ["N", 0.0, 0.8333, 0.1257], ["N", 1.0, 0.3333, 0.1257], ["Ga", 0.1667, 0.6667, 0.1679], ["Ga", 0.3333, 1.0, 0.1679], ["Ga", 0.1667, 0.1667, 0.1679], ["Ga", 0.3333, 0.5, 0.1679], ["Ga", 0.5, 0.8333, 0.1679], ["Ga", 0.5, 0.3333, 0.1679], ["Ga", 0.6667, 0.6667, 0.1679], ["Ga", 0.8333, 1.0, 0.1679], ["Ga", 0.6667, 0.1667, 0.1679], ["Ga", 0.8333, 0.5, 0.1679], ["Ga", 0.0, 0.8333, 0.1679], ["Ga", 1.0, 0.3333, 0.1679], ["N", 0.0, 0.5, 0.1817], ["N", 0.1667, 0.8333, 0.1817], ["N", 0.0, 0.0, 0.1817], ["N", 0.1667, 0.3333, 0.1817], ["N", 0.3333, 0.6667, 0.1817], ["N", 0.3333, 0.1667, 0.1817], ["N", 0.5, 0.5, 0.1817], ["N", 0.6667, 0.8333, 0.1817], ["N", 0.5, 0.0, 0.1817], ["N", 0.6667, 0.3333, 0.1817], ["N", 0.8333, 0.6667, 0.1817], ["N", 0.8333, 0.1667, 0.1817], ["Ga", 0.0, 0.5, 0.2238], ["Ga", 0.1667, 0.8333, 0.2238], ["Ga", 0.0, 0.0, 0.2238], ["Ga", 0.1667, 0.3333, 0.2238], ["Ga", 0.3333, 0.6667, 0.2238], ["Ga", 0.3333, 0.1667, 0.2238], ["Ga", 0.5, 0.5, 0.2238], ["Ga", 0.6667, 0.8333, 0.2238], ["Ga", 0.5, 0.0, 0.2238], ["Ga", 0.6667, 0.3333, 0.2238], ["Ga", 0.8333, 0.6667, 0.2238], ["Ga", 0.8333, 0.1667, 0.2238], ["N", 0.1667, 0.6667, 0.2376], ["N", 0.3333, 1.0, 0.2376], ["N", 0.1667, 0.1667, 0.2376], ["N", 0.3333, 0.5, 0.2376], ["N", 0.5, 0.8333, 0.2376], ["N", 0.5, 0.3333, 0.2376], ["N", 0.6667, 0.6667, 0.2376], ["N", 0.8333, 1.0, 0.2376], ["N", 0.6667, 0.1667, 0.2376], ["N", 0.8333, 0.5, 0.2376], ["N", 0.0, 0.8333, 0.2376], ["N", 1.0, 0.3333, 0.2376], ["H", 0.3333, 1.0, 0.2596], ["H", 0.1667, 0.1667, 0.2596], ["H", 0.3333, 0.5, 0.2596], ["H", 0.5, 0.8333, 0.2596], ["H", 0.6667, 0.6667, 0.2596], ["H", 0.6667, 0.1667, 0.2596], ["H", 0.8333, 0.5, 0.2596], ["H", 0.0, 0.8333, 0.2596], ["H", 1.0, 0.3333, 0.2596], ["O", 0.329, 0.695, 0.6446], ["O", 0.8214, 0.8552, 0.6953], ["N", 0.135, 0.6463, 0.9145], ["O", 0.0212, 0.1352, 0.9132], ["O", 0.9897, 0.1687, 0.694], ["Si", 0.1, 0.7017, 0.8233], ["Sc", 0.0464, 0.7494, 0.8956], ["Sc", 0.6318, 0.7741, 0.8832], ["O", 0.3473, 0.3703, 0.6941], ["O", 0.3308, 0.1914, 0.6451], ["O", 0.2291, 0.1443, 0.8556], ["N", 0.4631, 0.6069, 0.9151], ["Sc", 0.297, 0.664, 0.784], ["Sc", 0.1628, 0.1207, 0.9414], ["N", 0.1452, 0.0143, 0.6967], ["Si", 0.1444, 0.6715, 0.9505], ["O", 0.9959, 0.8923, 0.7594], ["Sc", 0.4828, 0.5029, 0.7233], ["N", 0.4743, 0.305, 0.7587], ["O", 0.6876, 0.0225, 0.6931], ["N", 0.5567, 0.5026, 0.9585], ["O", 0.8767, 0.0458, 0.8021], ["O", 0.6414, 0.4945, 0.7003], ["Si", 0.5215, 0.3393, 0.9439], ["O", 0.4156, 0.0869, 0.8464], ["O", 0.0974, 0.5544, 0.8136], ["O", 0.2684, 0.6338, 0.9611], ["N", 0.3682, 0.1878, 0.9578], ["O", 0.7058, 0.0998, 0.8259], ["O", 0.4335, 0.3173, 0.8191], ["Sc", 0.6683, 0.68, 0.6672], ["Sc", 0.3667, 0.1213, 0.8876], ["Sc", 0.7099, 0.8871, 0.8221], ["Sc", 0.3135, 0.3327, 0.7818], ["N", 0.2561, 0.0753, 0.7959], ["Sc", 0.3239, 0.5213, 0.6689], ["Si", 0.3298, 0.1525, 0.8282], ["O", 0.7367, 0.7466, 0.9178], ["Sc", 0.9653, 0.5113, 0.777], ["O", 0.644, 0.7006, 0.7475], ["N", 0.1592, 0.3148, 0.9549], ["Sc", 0.645, 0.1595, 0.6638], ["O", 0.0187, 0.3674, 0.9154], ["Sc", 0.8086, 0.9415, 0.938], ["Si", 0.4065, 0.129, 0.7703], ["O", 0.5143, 0.6651, 0.6971], ["Sc", 0.2391, 0.5168, 0.9228], ["O", 0.7346, 0.275, 0.8937], ["Sc", 0.4981, 0.3412, 0.6669], ["O", 0.71, 0.9884, 0.9048], ["N", 0.5388, 0.1392, 0.7925], ["Sc", 0.7105, 0.1067, 0.7777], ["Sc", 0.3338, 0.0249, 0.705], ["O", 0.6819, 0.8338, 0.6433], ["Sc", 0.0582, 0.0688, 0.7877], ["N", 0.1467, 0.6575, 0.7554], ["Sc", 0.8846, 0.441, 0.924], ["Si", 0.3307, 0.8396, 0.6555], ["O", 0.776, 0.4935, 0.7641], ["Sc", 0.8323, 0.0128, 0.6622], ["O", 0.9807, 0.6989, 0.7985], ["N", 0.6686, 0.3221, 0.9522], ["O", 0.5039, 0.5197, 0.6454], ["O", 0.7903, 0.8226, 0.8546], ["Sc", 0.6809, 0.4277, 0.8777], ["O", 0.26, 0.8132, 0.8098], ["O", 0.0078, 0.0061, 0.6451], ["Sc", 0.8386, 0.5057, 0.6683], ["Sc", 0.6518, 0.1262, 0.933], ["N", 0.8297, 0.1783, 0.6452], ["Sc", 0.8178, 0.7002, 0.7657], ["O", 0.986, 0.6749, 0.6951], ["O", 0.4706, 0.0507, 0.9085], ["N", 0.8458, 0.1591, 0.9549], ["O", 0.9846, 0.5004, 0.6442], ["Si", 0.0025, 0.2446, 0.9372], ["Sc", 0.0056, 0.351, 0.6653], ["N", 0.1726, 0.3526, 0.6462], ["O", 0.688, 0.1916, 0.7423], ["Sc", 0.1669, 0.8604, 0.7698], ["O", 0.1408, 0.2616, 0.811], ["Sc", 0.6513, 0.336, 0.7268], ["O", 0.9394, 0.2093, 0.8597], ["N", 0.6414, 0.7985, 0.9618], ["N", 0.171, 0.8245, 0.9624], ["O", 0.5163, 0.2019, 0.696], ["O", 0.7345, 0.4663, 0.8353], ["Sc", 0.1119, 0.2197, 0.8734], ["Sc", 0.8282, 0.6803, 0.8349], ["Sc", 0.0238, 0.8445, 0.6703], ["O", 0.8866, 0.3057, 0.7833], ["O", 0.5704, 0.8799, 0.854], ["N", 0.664, 0.3471, 0.6464], ["O", 0.9947, 0.5343, 0.9629], ["Sc", 0.9563, 0.246, 0.8172], ["O", 0.3061, 0.8314, 0.6909], ["Sc", 0.6693, 0.8599, 0.7176], ["O", 0.9902, 0.9851, 0.9616], ["Sc", 0.3424, 0.9851, 0.9433], ["Si", 0.4472, 0.4705, 0.8938], ["N", 0.5325, 0.8252, 0.7903], ["Sc", 0.733, 0.1113, 0.8704], ["Sc", 0.0159, 0.0385, 0.7243], ["O", 0.1813, 0.8335, 0.6441], ["O", 0.5715, 0.5502, 0.8698], ["N", 0.0407, 0.7359, 0.853], ["Sc", 0.8277, 0.1799, 0.7172], ["O", 0.1624, 0.5038, 0.6936], ["N", 0.4724, 0.9882, 0.6458], ["Sc", 0.6169, 0.358, 0.798], ["O", 0.1373, 0.188, 0.7543], ["O", 0.8079, 0.0225, 0.7435], ["Sc", 0.1739, 0.1854, 0.6684], ["O", 0.2763, 0.3993, 0.8868], ["Si", 0.5624, 0.6892, 0.7797], ["Sc", 0.4839, 0.9684, 0.8224], ["O", 0.8465, 0.5667, 0.8993], ["N", 0.3985, 0.5449, 0.7732], ["O", 0.8278, 0.3485, 0.6965], ["N", 0.7017, 0.6999, 0.8005], ["N", 0.3347, 0.993, 0.7472], ["O", 0.1967, 0.9958, 0.9111], ["N", 0.4839, 0.3405, 0.9061], ["Sc", 0.1438, 0.6551, 0.7101], ["O", 0.5126, 0.0038, 0.9626], ["Si", 0.5973, 0.658, 0.9406], ["O", 0.8374, 0.6782, 0.6469]]}, "structure_after_r2scan": {"lattice_angstrom": [[9.567, 5.524, 0.0], [-9.567, 5.524, 0.0], [0.0, 0.0, 46.414]], "sites_fractional": [["Ga", 0.9982, 0.5018, 0.6041], ["Ga", 0.1679, 0.8367, 0.603], ["Ga", 0.0016, 0.0048, 0.6041], ["Ga", 0.1663, 0.3375, 0.6058], ["Ga", 0.3336, 0.6717, 0.6033], ["Ga", 0.3331, 0.1707, 0.6049], ["Ga", 0.4999, 0.5035, 0.6044], ["Ga", 0.6666, 0.8362, 0.6035], ["Ga", 0.4985, 0.0036, 0.6054], ["Ga", 0.6665, 0.3374, 0.606], ["Ga", 0.8328, 0.6686, 0.6051], ["Ga", 0.8326, 0.1724, 0.6048], ["N", 0.1658, 0.6688, 0.5904], ["N", 0.332, 0.0045, 0.5904], ["N", 0.1669, 0.1707, 0.5908], ["N", 0.3344, 0.5052, 0.5911], ["N", 0.5008, 0.8369, 0.5904], ["N", 0.4991, 0.3372, 0.5909], ["N", 0.6677, 0.6687, 0.5908], ["N", 0.8344, 0.0035, 0.5907], ["N", 0.664, 0.1696, 0.5907], ["N", 0.8328, 0.5042, 0.5907], ["N", 0.9995, 0.8354, 0.5915], ["N", 0.0008, 0.3374, 0.5903], ["Ga", 0.1662, 0.6663, 0.5483], ["Ga", 0.3339, 0.0014, 0.5486], ["Ga", 0.1671, 0.1676, 0.5489], ["Ga", 0.3333, 0.5003, 0.5488], ["Ga", 0.5004, 0.8343, 0.5485], ["Ga", 0.5002, 0.3337, 0.549], ["Ga", 0.6669, 0.6666, 0.5487], ["Ga", 0.8337, 0.001, 0.5487], ["Ga", 0.6662, 0.1671, 0.549], ["Ga", 0.8328, 0.5001, 0.5488], ["Ga", 0.9996, 0.8334, 0.5488], ["Ga", 0.0002, 0.3336, 0.5487], ["N", 0.0, 0.5, 0.5348], ["N", 0.1667, 0.8333, 0.5348], ["N", 0.0, 0.0, 0.5348], ["N", 0.1667, 0.3333, 0.5348], ["N", 0.3333, 0.6667, 0.5348], ["N", 0.3333, 0.1667, 0.5348], ["N", 0.5, 0.5, 0.5348], ["N", 0.6667, 0.8333, 0.5348], ["N", 0.5, 0.0, 0.5348], ["N", 0.6667, 0.3333, 0.5348], ["N", 0.8333, 0.6667, 0.5348], ["N", 0.8333, 0.1667, 0.5348], ["Ga", 0.0, 0.5, 0.4926], ["Ga", 0.1667, 0.8333, 0.4926], ["Ga", 0.0, 0.0, 0.4926], ["Ga", 0.1667, 0.3333, 0.4926], ["Ga", 0.3333, 0.6667, 0.4926], ["Ga", 0.3333, 0.1667, 0.4926], ["Ga", 0.5, 0.5, 0.4926], ["Ga", 0.6667, 0.8333, 0.4926], ["Ga", 0.5, 0.0, 0.4926], ["Ga", 0.6667, 0.3333, 0.4926], ["Ga", 0.8333, 0.6667, 0.4926], ["Ga", 0.8333, 0.1667, 0.4926], ["N", 0.1667, 0.6667, 0.4788], ["N", 0.3333, 1.0, 0.4788], ["N", 0.1667, 0.1667, 0.4788], ["N", 0.3333, 0.5, 0.4788], ["N", 0.5, 0.8333, 0.4788], ["N", 0.5, 0.3333, 0.4788], ["N", 0.6667, 0.6667, 0.4788], ["N", 0.8333, 1.0, 0.4788], ["N", 0.6667, 0.1667, 0.4788], ["N", 0.8333, 0.5, 0.4788], ["N", 0.0, 0.8333, 0.4788], ["N", 1.0, 0.3333, 0.4788], ["Ga", 0.1667, 0.6667, 0.4366], ["Ga", 0.3333, 1.0, 0.4366], ["Ga", 0.1667, 0.1667, 0.4366], ["Ga", 0.3333, 0.5, 0.4366], ["Ga", 0.5, 0.8333, 0.4366], ["Ga", 0.5, 0.3333, 0.4366], ["Ga", 0.6667, 0.6667, 0.4366], ["Ga", 0.8333, 1.0, 0.4366], ["Ga", 0.6667, 0.1667, 0.4366], ["Ga", 0.8333, 0.5, 0.4366], ["Ga", 0.0, 0.8333, 0.4366], ["Ga", 1.0, 0.3333, 0.4366], ["N", 0.0, 0.5, 0.4229], ["N", 0.1667, 0.8333, 0.4229], ["N", 0.0, 0.0, 0.4229], ["N", 0.1667, 0.3333, 0.4229], ["N", 0.3333, 0.6667, 0.4229], ["N", 0.3333, 0.1667, 0.4229], ["N", 0.5, 0.5, 0.4229], ["N", 0.6667, 0.8333, 0.4229], ["N", 0.5, 0.0, 0.4229], ["N", 0.6667, 0.3333, 0.4229], ["N", 0.8333, 0.6667, 0.4229], ["N", 0.8333, 0.1667, 0.4229], ["Ga", 0.0, 0.5, 0.3807], ["Ga", 0.1667, 0.8333, 0.3807], ["Ga", 0.0, 0.0, 0.3807], ["Ga", 0.1667, 0.3333, 0.3807], ["Ga", 0.3333, 0.6667, 0.3807], ["Ga", 0.3333, 0.1667, 0.3807], ["Ga", 0.5, 0.5, 0.3807], ["Ga", 0.6667, 0.8333, 0.3807], ["Ga", 0.5, 0.0, 0.3807], ["Ga", 0.6667, 0.3333, 0.3807], ["Ga", 0.8333, 0.6667, 0.3807], ["Ga", 0.8333, 0.1667, 0.3807], ["N", 0.1667, 0.6667, 0.3669], ["N", 0.3333, 1.0, 0.3669], ["N", 0.1667, 0.1667, 0.3669], ["N", 0.3333, 0.5, 0.3669], ["N", 0.5, 0.8333, 0.3669], ["N", 0.5, 0.3333, 0.3669], ["N", 0.6667, 0.6667, 0.3669], ["N", 0.8333, 1.0, 0.3669], ["N", 0.6667, 0.1667, 0.3669], ["N", 0.8333, 0.5, 0.3669], ["N", 0.0, 0.8333, 0.3669], ["N", 1.0, 0.3333, 0.3669], ["H", 0.3333, 1.0, 0.3449], ["H", 0.1667, 0.1667, 0.3449], ["H", 0.3333, 0.5, 0.3449], ["H", 0.5, 0.8333, 0.3449], ["H", 0.6667, 0.6667, 0.3449], ["H", 0.6667, 0.1667, 0.3449], ["H", 0.8333, 0.5, 0.3449], ["H", 0.0, 0.8333, 0.3449], ["H", 1.0, 0.3333, 0.3449], ["Ga", 0.9992, 0.4978, 0.002], ["Ga", 0.1666, 0.8303, 0.0017], ["Ga", 0.9965, 0.9947, 0.0016], ["Ga", 0.1694, 0.3311, 0.996], ["Ga", 0.3294, 0.6604, 0.0002], ["Ga", 0.3414, 0.1687, 0.9994], ["Ga", 0.5085, 0.4968, 0.9983], ["Ga", 0.66, 0.8258, 0.0005], ["Ga", 0.5024, 0.9966, 0.0018], ["Ga", 0.6681, 0.3264, 0.9951], ["Ga", 0.8313, 0.6628, 0.0072], ["Ga", 0.8365, 0.1636, 0.9965], ["N", 0.1654, 0.6622, 0.0156], ["N", 0.3349, 0.9995, 0.0143], ["N", 0.1686, 0.1642, 0.0126], ["N", 0.3374, 0.4955, 0.0118], ["N", 0.4942, 0.8265, 0.0145], ["N", 0.5072, 0.3317, 0.0135], ["N", 0.6657, 0.6629, 0.0156], ["N", 0.8298, 0.9965, 0.0135], ["N", 0.6726, 0.1664, 0.0126], ["N", 0.8291, 0.4933, 0.0134], ["N", 0.999, 0.8298, 0.0151], ["N", 0.0021, 0.3306, 0.0124], ["Ga", 0.1671, 0.6662, 0.0567], ["Ga", 0.334, 0.001, 0.056], ["Ga", 0.168, 0.1676, 0.0551], ["Ga", 0.3336, 0.4987, 0.0547], ["Ga", 0.4986, 0.8322, 0.0562], ["Ga", 0.5016, 0.3333, 0.0552], ["Ga", 0.6646, 0.666, 0.0571], ["Ga", 0.8323, 0.0004, 0.0555], ["Ga", 0.6686, 0.1678, 0.0549], ["Ga", 0.8318, 0.4967, 0.0563], ["Ga", 0.0011, 0.8343, 0.0572], ["Ga", 0.0005, 0.3317, 0.0549], ["N", 0.0, 0.5, 0.0697], ["N", 0.1667, 0.8333, 0.0697], ["N", 0.0, 0.0, 0.0697], ["N", 0.1667, 0.3333, 0.0697], ["N", 0.3333, 0.6667, 0.0697], ["N", 0.3333, 0.1667, 0.0697], ["N", 0.5, 0.5, 0.0697], ["N", 0.6667, 0.8333, 0.0697], ["N", 0.5, 0.0, 0.0697], ["N", 0.6667, 0.3333, 0.0697], ["N", 0.8333, 0.6667, 0.0697], ["N", 0.8333, 0.1667, 0.0697], ["Ga", 0.0, 0.5, 0.1119], ["Ga", 0.1667, 0.8333, 0.1119], ["Ga", 0.0, 0.0, 0.1119], ["Ga", 0.1667, 0.3333, 0.1119], ["Ga", 0.3333, 0.6667, 0.1119], ["Ga", 0.3333, 0.1667, 0.1119], ["Ga", 0.5, 0.5, 0.1119], ["Ga", 0.6667, 0.8333, 0.1119], ["Ga", 0.5, 0.0, 0.1119], ["Ga", 0.6667, 0.3333, 0.1119], ["Ga", 0.8333, 0.6667, 0.1119], ["Ga", 0.8333, 0.1667, 0.1119], ["N", 0.1667, 0.6667, 0.1257], ["N", 0.3333, 1.0, 0.1257], ["N", 0.1667, 0.1667, 0.1257], ["N", 0.3333, 0.5, 0.1257], ["N", 0.5, 0.8333, 0.1257], ["N", 0.5, 0.3333, 0.1257], ["N", 0.6667, 0.6667, 0.1257], ["N", 0.8333, 1.0, 0.1257], ["N", 0.6667, 0.1667, 0.1257], ["N", 0.8333, 0.5, 0.1257], ["N", 0.0, 0.8333, 0.1257], ["N", 1.0, 0.3333, 0.1257], ["Ga", 0.1667, 0.6667, 0.1679], ["Ga", 0.3333, 1.0, 0.1679], ["Ga", 0.1667, 0.1667, 0.1679], ["Ga", 0.3333, 0.5, 0.1679], ["Ga", 0.5, 0.8333, 0.1679], ["Ga", 0.5, 0.3333, 0.1679], ["Ga", 0.6667, 0.6667, 0.1679], ["Ga", 0.8333, 1.0, 0.1679], ["Ga", 0.6667, 0.1667, 0.1679], ["Ga", 0.8333, 0.5, 0.1679], ["Ga", 0.0, 0.8333, 0.1679], ["Ga", 1.0, 0.3333, 0.1679], ["N", 0.0, 0.5, 0.1817], ["N", 0.1667, 0.8333, 0.1817], ["N", 0.0, 0.0, 0.1817], ["N", 0.1667, 0.3333, 0.1817], ["N", 0.3333, 0.6667, 0.1817], ["N", 0.3333, 0.1667, 0.1817], ["N", 0.5, 0.5, 0.1817], ["N", 0.6667, 0.8333, 0.1817], ["N", 0.5, 0.0, 0.1817], ["N", 0.6667, 0.3333, 0.1817], ["N", 0.8333, 0.6667, 0.1817], ["N", 0.8333, 0.1667, 0.1817], ["Ga", 0.0, 0.5, 0.2238], ["Ga", 0.1667, 0.8333, 0.2238], ["Ga", 0.0, 0.0, 0.2238], ["Ga", 0.1667, 0.3333, 0.2238], ["Ga", 0.3333, 0.6667, 0.2238], ["Ga", 0.3333, 0.1667, 0.2238], ["Ga", 0.5, 0.5, 0.2238], ["Ga", 0.6667, 0.8333, 0.2238], ["Ga", 0.5, 0.0, 0.2238], ["Ga", 0.6667, 0.3333, 0.2238], ["Ga", 0.8333, 0.6667, 0.2238], ["Ga", 0.8333, 0.1667, 0.2238], ["N", 0.1667, 0.6667, 0.2376], ["N", 0.3333, 1.0, 0.2376], ["N", 0.1667, 0.1667, 0.2376], ["N", 0.3333, 0.5, 0.2376], ["N", 0.5, 0.8333, 0.2376], ["N", 0.5, 0.3333, 0.2376], ["N", 0.6667, 0.6667, 0.2376], ["N", 0.8333, 1.0, 0.2376], ["N", 0.6667, 0.1667, 0.2376], ["N", 0.8333, 0.5, 0.2376], ["N", 0.0, 0.8333, 0.2376], ["N", 1.0, 0.3333, 0.2376], ["H", 0.3333, 1.0, 0.2596], ["H", 0.1667, 0.1667, 0.2596], ["H", 0.3333, 0.5, 0.2596], ["H", 0.5, 0.8333, 0.2596], ["H", 0.6667, 0.6667, 0.2596], ["H", 0.6667, 0.1667, 0.2596], ["H", 0.8333, 0.5, 0.2596], ["H", 0.0, 0.8333, 0.2596], ["H", 1.0, 0.3333, 0.2596], ["O", 0.3297, 0.6945, 0.6444], ["O", 0.8207, 0.8526, 0.6955], ["N", 0.1476, 0.649, 0.9139], ["O", 0.02, 0.1315, 0.9137], ["O", 0.9886, 0.1657, 0.694], ["Si", 0.0924, 0.6947, 0.824], ["Sc", 0.0402, 0.7349, 0.8962], ["Sc", 0.6293, 0.7727, 0.8839], ["O", 0.3468, 0.3689, 0.6938], ["O", 0.3305, 0.1916, 0.6448], ["O", 0.2243, 0.1385, 0.8555], ["N", 0.4655, 0.6021, 0.915], ["Sc", 0.2886, 0.6542, 0.7851], ["Sc", 0.1624, 0.1184, 0.942], ["N", 0.1447, 0.0113, 0.6965], ["Si", 0.1452, 0.6669, 0.95], ["O", 0.9913, 0.8845, 0.7595], ["Sc", 0.4815, 0.5014, 0.7234], ["N", 0.4709, 0.2963, 0.7584], ["O", 0.6883, 0.0206, 0.6933], ["N", 0.5578, 0.498, 0.9585], ["O", 0.8716, 0.0386, 0.8017], ["O", 0.6399, 0.4912, 0.7004], ["Si", 0.5205, 0.3337, 0.944], ["O", 0.4115, 0.0824, 0.8462], ["O", 0.0932, 0.5492, 0.814], ["O", 0.2685, 0.6293, 0.9611], ["N", 0.3672, 0.1834, 0.9578], ["O", 0.7033, 0.0947, 0.8258], ["O", 0.4285, 0.3103, 0.8186], ["Sc", 0.669, 0.6778, 0.6675], ["Sc", 0.3625, 0.1152, 0.8873], ["Sc", 0.7047, 0.8821, 0.8223], ["Sc", 0.3078, 0.3253, 0.7815], ["N", 0.2524, 0.0696, 0.7956], ["Sc", 0.3243, 0.5212, 0.669], ["Si", 0.3244, 0.1466, 0.8281], ["O", 0.7387, 0.7424, 0.9178], ["Sc", 0.9595, 0.5051, 0.7777], ["O", 0.642, 0.6977, 0.748], ["N", 0.1588, 0.3116, 0.9549], ["Sc", 0.6462, 0.1572, 0.6644], ["O", 0.0184, 0.3648, 0.9153], ["Sc", 0.8111, 0.9369, 0.938], ["Si", 0.4015, 0.1209, 0.7704], ["O", 0.514, 0.663, 0.6972], ["Sc", 0.2401, 0.5142, 0.9224], ["O", 0.7295, 0.2635, 0.894], ["Sc", 0.4975, 0.3388, 0.6671], ["O", 0.7073, 0.9804, 0.905], ["N", 0.5339, 0.1302, 0.7923], ["Sc", 0.7068, 0.1011, 0.7777], ["Sc", 0.3336, 0.0228, 0.7052], ["O", 0.685, 0.8319, 0.6432], ["Sc", 0.0533, 0.0616, 0.7876], ["N", 0.1428, 0.6505, 0.7561], ["Sc", 0.8708, 0.422, 0.9259], ["Si", 0.3312, 0.8389, 0.6555], ["O", 0.7701, 0.4872, 0.7645], ["Sc", 0.8334, 0.0104, 0.6627], ["O", 0.9747, 0.6912, 0.7987], ["N", 0.6665, 0.315, 0.9522], ["O", 0.5047, 0.5188, 0.6453], ["O", 0.7841, 0.8183, 0.855], ["Sc", 0.6801, 0.4159, 0.878], ["O", 0.2528, 0.8075, 0.8105], ["O", 0.0082, 0.0049, 0.6449], ["Sc", 0.8385, 0.5023, 0.6686], ["Sc", 0.6446, 0.1118, 0.9328], ["N", 0.8289, 0.1744, 0.645], ["Sc", 0.8139, 0.6937, 0.767], ["O", 0.9883, 0.672, 0.6946], ["O", 0.4662, 0.0431, 0.9081], ["N", 0.8445, 0.1575, 0.9544], ["O", 0.9827, 0.4965, 0.6439], ["Si", 0.0027, 0.2426, 0.9373], ["Sc", 0.0041, 0.3485, 0.6656], ["N", 0.1722, 0.3516, 0.6461], ["O", 0.6879, 0.1901, 0.7424], ["Sc", 0.1626, 0.8538, 0.7704], ["O", 0.1358, 0.2547, 0.8103], ["Sc", 0.645, 0.3313, 0.7278], ["O", 0.9359, 0.1991, 0.8599], ["N", 0.6432, 0.7948, 0.9616], ["N", 0.1655, 0.8178, 0.9618], ["O", 0.515, 0.199, 0.696], ["O", 0.728, 0.4546, 0.8356], ["Sc", 0.1099, 0.2153, 0.8739], ["Sc", 0.8132, 0.6695, 0.8363], ["Sc", 0.0242, 0.8413, 0.67], ["O", 0.8819, 0.3, 0.7838], ["O", 0.5688, 0.8784, 0.8545], ["N", 0.6634, 0.3442, 0.6464], ["O", 0.9951, 0.5287, 0.9621], ["Sc", 0.9508, 0.2369, 0.8173], ["O", 0.306, 0.8297, 0.6908], ["Sc", 0.6675, 0.8567, 0.7179], ["O", 0.9898, 0.9812, 0.9619], ["Sc", 0.3366, 0.9782, 0.9427], ["Si", 0.4497, 0.4655, 0.8938], ["N", 0.5275, 0.8189, 0.7907], ["Sc", 0.7298, 0.1029, 0.8703], ["Sc", 0.0125, 0.0302, 0.7243], ["O", 0.182, 0.8325, 0.6439], ["O", 0.5742, 0.5435, 0.8697], ["N", 0.0287, 0.7263, 0.8534], ["Sc", 0.8286, 0.1774, 0.7177], ["O", 0.1626, 0.5035, 0.6933], ["N", 0.4736, 0.9875, 0.6458], ["Sc", 0.6132, 0.3504, 0.7983], ["O", 0.1338, 0.1804, 0.7542], ["O", 0.8043, 0.018, 0.7437], ["Sc", 0.1743, 0.1849, 0.6687], ["O", 0.2787, 0.3947, 0.8867], ["Si", 0.5573, 0.6831, 0.7801], ["Sc", 0.4791, 0.9629, 0.8223], ["O", 0.845, 0.5527, 0.9006], ["N", 0.3947, 0.5391, 0.7726], ["O", 0.8289, 0.3424, 0.6955], ["N", 0.6946, 0.6917, 0.8012], ["N", 0.3294, 0.9849, 0.7472], ["O", 0.1955, 0.9954, 0.9113], ["N", 0.4841, 0.3345, 0.9063], ["Sc", 0.1452, 0.6537, 0.7105], ["O", 0.5062, 0.9952, 0.9623], ["Si", 0.5991, 0.6536, 0.9406], ["O", 0.8373, 0.675, 0.6467]]}, "definitions": "The barrier for holes is the channel's valence edge less the insulator's, and that for electrons is the insulator's conduction edge less the channel's. By our own rule, the glass's valence edge passes over one filled level for every 20 anions, which in oxides usually puts it 0.2 to 0.7 eV under the highest, and with nitrogen can put it further. Its conduction edge passes over up to as many empty levels that are spread over fewer than ten atoms.", "run_times": ["r²SCAN and HSE06 on the channel's crystal (4 atoms): 11 s on 16 vCPUs (Intel Xeon).", "melt, quench and vibrations of the glass with PET-MAD, 6 runs (110 atoms): 1,286 to 1,954 s each on 4 vCPUs (AMD EPYC, Intel Xeon).", "r²SCAN relaxation of the glass in the DFT code, 6 runs (110 atoms): 197 to 553 s each on 16 vCPUs (Intel Xeon).", "levels of the glass in the DFT code, once with HSE06 and twice with dielectric-dependent PBE0, 6 runs (110 atoms): 325 to 717 s each on 16 vCPUs (Intel Xeon).", "melt and quench of the insulator on the channel with PET-MAD, 10 runs (295 atoms): 1,172 to 1,788 s each on 16 vCPUs (AMD EPYC).", "r²SCAN relaxation of the stack in the DFT code, 10 runs (385 atoms): 402 to 968 s each on 16 vCPUs (Intel Xeon)."]}